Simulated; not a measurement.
{"formula": "La6P3SeS2", "space_group": "C2/m", "property": "optical response and colour of a metal", "method": {"name": "r²SCAN+rVV10", "program": "dft", "known_error": "In our tests on 21 metals, its reflectance near 633 nm missed the measured one by 4 percentage points in the median, but by 19 to 28 in copper, TiN and AuAl₂, and in an earlier test by 38 in VN."}, "notes": ["The spectrum is that of independent particles, without local fields or spin–orbit coupling. The free electrons' damping isn't calculated, but taken as 0.1 eV. The transitions between bands are smeared by 0.1 eV, and their lifetimes, which would smooth peaks and dips, are left out.", "A reflectance is a flat surface's at normal incidence, and the colour is that of its mirror reflection in daylight. They and ε are means over polarisations. The film is free-standing and has that mean ε, and the sunlight is AM1.5G. The sphere is far smaller than the wavelength, and a value for a range is a mean over photon energy. The dip is the lowest clear local minimum from 390 to 750 nm, and its place is only rough.", "r²SCAN+rVV10 misplaces the f levels of La, so the transitions from or to them are unreliable.", "The lowest plasmon is taken as the first energy at which ε₁ rises through zero with an ε₂ under 2, or under 5 if that zero is sharp. The strongest peak of energy loss can lie far higher."], "values": {"unscreened_plasma_energy_of_free_electrons_eV": 4.21, "least_unscreened_plasma_energy_over_polarisations_eV": 4.07, "polarisation_of_plasmon_and_onset": "none, as they are those of the mean ε", "lowest_plasmon_eV": 1.56, "interband_onset_eV": null, "width_of_clear_window_above_plasmon_eV": 0.57, "reflectance_percent": {"450 nm": 28, "550 nm": 22, "633 nm": 13, "650 nm": 11}, "permittivity_at_633_nm": {"ε1": 4.3, "ε2": 0.77}, "dip_in_reflectance": {"wavelength_nm": 750, "reflectance_percent": 2}, "interband_ε2": {"0.5 eV": 3.8, "0.75 eV": 1.6, "1 eV": 0.73, "1.25 eV": 0.36, "1.5 eV": 0.26, "2 eV": 0.62, "3 eV": 5.1, "5 eV": 7.2}, "colour_CIELAB": {"L*": 53, "a*": -10, "b*": -11, "C*": 15}, "sunlight_absorbed_by_an_opaque_piece_percent": 56, "daylight_through_a_10_nm_film_percent": 74, "width_of_hyperbolic_range_eV": 0.0, "absorption_of_a_small_sphere_in_water_um2_per_um3": {"400 to 700 nm": 8.5, "700 to 1350 nm": 26}, "mean_interband_ε2_from_800_to_2500_nm": 1.1}, "structure": {"cell": {"a": 18.493, "b": 4.233, "c": 8.491, "beta": 103.37}, "sites": [["La", "4i", 0.1655, 0, 0.0864], ["La", "4i", 0.1705, 0, 0.5814], ["La", "4i", 0.499, 0, 0.7598], ["P", "2a", 0, 0, 0], ["P", "4i", 0.3339, 0, 0.6673], ["Se", "2c", 0, 0, 0.5], ["S", "4i", 0.3328, 0, 0.1663]], "relaxed_in": "r²SCAN+rVV10", "starting_structure": "a calculated one from the Alexandria database"}, "ground_state": {"method": "r²SCAN+rVV10", "program": "dft", "energy_above_hull_meV_per_atom": 3, "magnetic_order": "none"}, "notes_on_the_results": {"notes": ["The free electrons' plasma energy is 4.21 eV (4.3 at 23° from a, 4.2 along b and 4.1 at 10° from c). With the transitions between bands, the lowest plasmon lies at 1.56 eV, where the mean ε₁ rises through zero and ε₂, with the free electrons' part, is 0.72.", "Up to 8 eV, the mean ε₂ of the transitions between bands has local peaks of 6.0 at 2.8 eV, 8.7 at 4.7 eV, 8.4 at 6.0 eV and 8.6 at 7.2 eV. It is already over 1 at 0.3 eV, the lowest energy that is looked at, so no onset is given. But it falls under 1 higher up. Counting only energies below 5 eV, it stays there longest from 0.91 eV, and that stretch ends at 2.13 eV. It stays under 1 from the plasmon up to 2.13 eV, which is a clear window of 0.57 eV.", "Between 0.5 and 5 eV, a small sphere of it in water absorbs with its most prominent peak at 1.34 eV, where its cross-section for each volume is 140 μm² per μm³ and ε is −3.5 + 0.90i. The sphere's plasmon needs ε₁ near −3.5 and a small ε₂.", "From 7.06 eV to 7.27 eV, ε₁ is negative for one polarisation and positive for another. But to count as hyperbolic it has to be larger in size than ε₂ in both, and no such range is 0.05 eV wide. Within that stretch it comes nearest at 7.19 eV, where ε is −1.2 + 8.4i at 49° from a and 1.3 + 8.9i at 36° from c."]}, "run_times": {"this_property": ["r²SCAN+rVV10 single point with independent-particle optics (12 atoms, 200 k-points, 100-point k-mesh for the optics, 217 bands, k·p interpolation between the k-points): 1.7 min on 16 vCPUs (AMD EPYC)."]}}